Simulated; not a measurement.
{"formula": "Pu(NO2)3", "space_group": "R3m", "property": "magnetic ground state among collinear orders", "method": {"name": "r²SCAN", "program": "dft", "known_error": "On compounds of Ce, Yb and the actinides in our tests, it told rightly whether a magnet has a net moment or is an antiferromagnet in 29 of 41, and gave moments to 30 of 43 that have no magnetic order."}, "notes": ["The moments are spins alone, and a site's is that within a sphere whose radius is about 0.4 of its atom's shortest bond.", "The values with spin–orbit coupling rest on a further run, with no atom moved and the spins started along c. All the others leave it out. A small change in an actinide's spin doesn't show that the coupling matters little.", "A partly filled 5f shell has several states in r²SCAN, and a calculation can end in one that is up to 0.1 eV per atom above the lowest, with another gap and another ranking of the magnetic orders.", "The moments on plutonium are the spins alone, without the orbital moment, which opposes the spin and is usually as large or larger. The real moments on plutonium, and their order, may be quite different, or they may vanish. With five 5f electrons plutonium's real moment is about 1 μB at most, and with six it is zero, so a larger spin here doesn't mean a larger real moment.", "r²SCAN puts the filled 5f levels of plutonium too high and the empty ones too low, so the real gap may be much wider than r²SCAN's, as it was by 1.5 to 2 eV in our tests of three dioxides.", "With spin–orbit coupling a gap in r²SCAN is usually too narrow, so it needn't be nearer the real one than the gap without."], "caution": "Some of these results are doubtful; see the notes after them.", "structure": {"cell": {"a": 10.184, "c": 4.187}, "sites": [["Pu", "3a", 0, 0, 0], ["N", "9b", 0.155, 0.845, 0.444], ["O", "9b", 0.0842, 0.9158, 0.4966], ["O", "9b", 0.1936, 0.8064, 0.6927]], "relaxed_in": "r²SCAN", "starting_structure": "a calculated one from the Open Quantum Materials Database"}, "values": {"magnetic_order": "antiferromagnetic", "kind_of_order_is_decided_in_this_method": true, "net_moment_μB_per_formula_unit": 0.0, "site_moments_μB": {"Pu": [4.49, -4.49]}, "with_spin_orbit": {"sizes_of_spin_moments_μB": {"Pu": 4.31}}, "without_it_on_the_same_k_points": {"sizes_of_spin_moments_μB": {"Pu": 4.49}}, "list_of_orders_from_another_structure_or_filling": [{"order": "the ground state's order (spins opposed in none of the Pu–Pu pairs at 4.17 Å and 2/3 at 6.05 Å)", "energy_meV_per_magnetic_atom": -139}, {"order": "spins opposed in all of the Pu–Pu pairs at 4.17 Å and 1/3 at 6.05 Å", "energy_meV_per_magnetic_atom": -135}, {"order": "parallel spins", "energy_meV_per_magnetic_atom": 0}, {"order": "spins opposed in all of the Pu–Pu pairs at 4.17 Å and all at 6.05 Å", "energy_meV_per_magnetic_atom": 4.1}]}, "ground_state": {"method": "r²SCAN", "program": "dft", "energy_above_hull_meV_per_atom": 254}, "notes_on_the_results": {"notes": ["By their coarse meshes of k-points, the list's energies can be several meV off.", "Spins are parallel out to 4.19 Å, and opposed in 2/3 of the Pu–Pu pairs at 6.04 Å and in 2/3 at 6.51 Å. The spins form alternating (110) layers, 5.1 Å apart.", "This is the lowest state found from nine collinear starts. The list's distances and energies, per Pu, are from rougher runs with fewer k-points, on the structure to which parallel spins first relaxed. With the two compared states relaxed and with the full k-points, this state lies 1.6 meV per Pu below parallel spins. The list leaves out further states, from +10.2 up. In the list, the states at 0 and +4.1 are metals.", "Parallel spins gain 199 meV per Pu on leaving the crystal's symmetry, under which the electrons share a degenerate level's orbitals equally. That comes from filling some of those orbitals rather than others, together with the distortion, and mostly from the filling if the atoms hardly move. The comparison of the orders allows for it.", "Spin–orbit coupling, which the search of orders leaves out, splits an f shell's levels by itself, so the real crystal may gain nothing by distorting.", "In its magnetic order, a distortion shifts atoms by up to 0.08 Å, which is averaged out in the structure that is given. Before that averaging, Pu has 9 O at 2.44 to 2.61 Å.", "The list is from before parallel spins gained 199 meV per Pu, so its differences hold much of that gain, and aren't couplings of the spins."]}}